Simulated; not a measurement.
{"formula": "Bi3InO7", "space_group": "C222_1", "property": "electronic permittivity and Born charges", "method": {"name": "HSE06 perturbation theory, with the ions held, on the structure from r²SCAN", "program": "dft", "known_error": "In our tests of HSE06 on 19 crystals without moments, the electronic permittivity was typically 2% from the measured one, and at worst 35% too low."}, "notes": ["The values leave out spin–orbit coupling.", "The remaining notes are on the crystal's structure and ground state.", "The gap of an oxide of Zn, Cd, In or tetravalent Sn in r²SCAN is often half the real one."], "caution": "Some of these results are doubtful; see the notes after them.", "values": {"electronic_permittivity": null, "refractive_index": null, "principal_refractive_indices": null, "birefringence": null, "reflectance_below_the_gap": null, "electronic_polarisability_Å3_per_formula_unit": null, "electronic_permittivity_tensor": null, "born_charges_e": null}, "structure": {"cell": {"a": 7.806, "b": 10.663, "c": 7.648}, "sites": [["Bi", "4a", 0.0421, 0, 0], ["Bi", "8c", 0.231, 0.2653, 0.765], ["In", "4a", 0.5083, 0, 0], ["O", "4b", 0, 0.1488, 0.25], ["O", "4b", 0, 0.5913, 0.25], ["O", "4b", 0, 0.8502, 0.25], ["O", "8c", 0.1988, 0.357, 0.04], ["O", "8c", 0.2182, 0.3849, 0.4471]], "relaxed_in": "r²SCAN", "starting_structure": "a calculated one from the Alexandria database"}, "ground_state": {"method": "r²SCAN", "program": "dft", "energy_above_hull_meV_per_atom": 87, "magnetic_order": "none"}, "notes_on_the_results": {"notes": ["The numbers that follow are only as calculated, and are too unsure to count as results. The response to a field didn't converge with the k-points of our usual mesh, and no finer one was run.", "Electronic permittivity ε∞, with the ions held: 61.48 along a, 6.31 along b and 11.51 along c, with a mean of 26.43. Well below the gap and above the vibrations, the mean gives a refractive index of 5.141, and the birefringence is 5.329.", "Born charges in e, as means over directions, with their range over an element's sites: Bi +5.37 to +5.42, In +2.23, O −8.60 to +7.09.", "Where the gap without exact exchange is narrow or closed, as it is here, HSE06's electronic permittivity can be far off.", "The structure's stability wasn't tested in HSE06. In r²SCAN a vibration at Γ is imaginary, at 482i cm⁻¹.", "The remaining notes are on the crystal's structure and ground state.", "The crystal lies 87 meV per atom above another structure of this formula, one from our own calculations in space group Ima2."]}, "run_times": {"this_property": ["HSE06 single point (22 atoms, 36 k-points): 24 s on 16 vCPUs (AMD EPYC).", "HSE06 DFPT permittivity and Born charges with their ground state (22 atoms, 36 k-points): 28 min on 32 vCPUs (Intel Xeon).", "Together these used 15 vCPU-hours."]}}